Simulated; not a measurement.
{"formula": "YbRu2", "space_group": "P6_3/mmc", "property": "Mössbauer parameters", "of": {"nucleus": "99Ru"}, "method": {"name": "r²SCAN", "program": "dft", "known_error": "In our tests its isomer shifts missed 11 measured ones by 0.06 mm/s on average, of a range of 1.9."}, "notes": ["The parameters are for atoms at rest. Velocities are for the γ ray of 89.4 keV. The coupling is eQVzz, for the excited level's tabulated quadrupole moment Q of +231 mb (Stone, IAEA, INDC(NDS)-0833, 2021). A site's number counts its element's sites in the structure's order.", "The hyperfine field rests on the calculated magnetic order, leaves out its orbital and dipolar parts, which can be as large, and isn't given as a value. In our tests on two oxides, with parallel spins, it was 0.9 and 2.9 times the measured one.", "The isomer shift is against Ru metal, from the density at the nucleus by a straight line that is fitted to the measured shifts of 11 sites. Four of those are complex ions, which we calculated in salts of our own choice. We haven't compared this nucleus's calculated couplings with measured ones.", "Spin–orbit coupling is left out, which can move the gradients at and beside Yb. In our tests it moved some heavy elements' by next to nothing, and Bi's in Bi₂Se₃ by over half.", "The gradients are those of the magnetic state, whose order, uneven filling of the orbitals or slight distortion can give a site a gradient or an asymmetry that the structure's symmetry forbids.", "The remaining notes are on the crystal's structure and ground state.", "One compound that might be among its lowest competing phases, Yb₇Ru₃ (structure by analogy, space group Pnma, with 40 atoms in its primitive cell), went uncalculated, so the energy above the hull may be too low.", "r²SCAN binds trivalent Yb too weakly, by about 0.6 eV for each Yb atom beyond its usual error, and divalent YbCl₂ by 0.4, in our tests against measurement. It also puts Yb's filled 4f levels too high, which narrows the gap of a compound of divalent Yb or closes it."], "caution": "The crystal's structure or ground state is in some doubt; see the notes after the results.", "values": {"sites": {"Ru1": {"isomer_shift_mm_per_s": 0.04, "quadrupole_coupling_mm_per_s": -0.42, "Vzz_1e21_V_per_m2": -5.48, "asymmetry": 0, "Vzz_axis": "along c", "contact_hyperfine_field_T": null}, "Ru2": {"isomer_shift_mm_per_s": 0.21, "quadrupole_coupling_mm_per_s": -0.07, "contact_hyperfine_field_T": null}}, "mean_isomer_shift_mm_per_s": 0.17}, "structure": {"cell": {"a": 5.215, "c": 8.784}, "sites": [["Yb", "4f", "1/3", "2/3", 0.0661], ["Ru", "2a", 0, 0, 0], ["Ru", "6h", 0.8287, 0.6574, 0.25]], "relaxed_in": "r²SCAN", "starting_structure": "a calculated one from the Materials Project"}, "ground_state": {"method": "r²SCAN", "program": "dft", "energy_above_hull_meV_per_atom": 0, "magnetic_order": "ferromagnetic", "kind_of_order_is_decided_in_this_method": false}, "notes_on_the_results": {"notes": ["At Ru1 the calculation gives a contact hyperfine field of −10.6 T, counted as positive along the crystal's net spin moment.", "At Ru2, a coarser mesh of k-points changes the quadrupole coupling by 0.02 mm/s.", "So its gradient, in 10²¹ V/m², isn't given as a value: Vzz = −0.89 at right angles to c and η = 0.81.", "At Ru2 the calculation gives a contact hyperfine field of −11.2 T, counted as positive along the crystal's net spin moment.", "By Löwdin's projections, Ru1's d orbitals hold 7.27 electrons, and dxy + dx²−y² − (dxz + dyz)/2 − dz² is +0.23, with z along the axis of Vzz; Ru2's d orbitals hold 7.24 electrons, and dxy + dx²−y² − (dxz + dyz)/2 − dz² is −0.19, with z along the axis of Vzz. These counts move charge from anions to cations, so they compare only between sites with like neighbours, and to about 0.03 electron. A positive imbalance makes Vzz more positive, but uneven p orbitals, which aren't counted, often outweigh it.", "The remaining notes are on the crystal's structure and ground state.", "Learned potentials relaxed some other structures of this formula and put them higher, and DFT didn't calculate them, so one may still be lower.", "The magnetic order is undecided, since the lowest states are too close to rank with confidence. DFT often gives a metal weak moments that the real one lacks, so this one's may not be real.", "Spin–orbit coupling takes the ground state's density of states at the Fermi level from 1.71 to 2.35 per eV per atom. So large a change may come from a sharp peak, and is then unreliable."]}, "run_times": {"this_property": ["r²SCAN single point with electric field gradients, 2 runs (12 atoms, spin-polarised): 93 s (600 k-points) and 18 min (1,152 k-points) on 16 vCPUs (AMD EPYC).", "r²SCAN single point (12 atoms, 600 k-points, spin-polarised): 1.9 min on 16 vCPUs (AMD EPYC).", "Together these used 5.8 vCPU-hours."]}}